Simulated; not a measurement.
{"series": "Hyperfine couplings: single H atoms in oxygen vacancies in amorphous InGaZnO₄ of low density (5.24 g/cm³)", "what_changes": "the site", "about": "These values are gathered from the members' own records, and the series may have further members that aren't given here. A pair of members is compared in the methods that have both. The methods disagree on it if two put it in opposite orders, each by more than any stated margin, and it's otherwise too close to tell if one is within that margin. Signs are counted likewise. A percentage is null where the mean size is within the margin. Agreement between methods doesn't show that they're right.", "quantities": [{"quantity": "the standard deviation of the whole ESR pattern at charge 0 (with one electron trapped on metals), in mT", "methods_and_checks": ["Plane-wave PAW DFT in VASP 6.6.1, with the potentials In_d, Ga_d_GW, Zn, O and H, at 450 eV, in a periodic amorphous cell of about 72 metal atoms, made self-consistent at the one k-point (¼, ¼, ¼). Each run begins with a rough one in PBEsol, which in a charged cell gives a BRMIX warning, as it starts from neutral atoms. Every run is a single point at a structure that r²SCAN relaxed in our DFT code, in a cell that a learned potential had quenched. A defect's structure is a minimum from a search about one site. It needn't be the lowest there, nor its charge the stable one. The cell has one defect for about 100 O, and a uniform background cancels any charge. Its O are matched to the perfect film's by the least movement, which also names any vacant site, and a distance from the defect is from the nearest of that site and its H. r²SCAN and LAK are meta-GGAs, and HSE06 is a screened hybrid. A hyperfine coupling, as ESR or ENDOR sees it, is between the cell's one unpaired electron and a nucleus, with the atoms at rest, scalar relativity and no spin–orbit coupling. It has an isotropic (Fermi contact) part and a dipolar one, and its principal values include both. The core's polarisation is included for O, and left out for the metals. The nuclear g-factors are 5.586 for ¹H, −0.758 for ¹⁷O, 1.231 for ¹¹⁵In, 1.344 for ⁶⁹Ga and 0.350 for ⁶⁷Zn, from PySCF's table. An atom's spin is that within its own sphere, so the atoms' spins add up to less than one, and H's small sphere holds only about 37% of a neutral H atom's. The spread is the share of the atoms over which the spin lies, by the participation ratio of their spins' sizes. The pattern's standard deviation is that in field of all the ESR lines together, resolved splittings included, from the couplings of all the cell's In, Ga and H, taken as those isotopes, over all directions, at a g of 2 and in a much greater field. It isn't one line's width, and where one nucleus gives most of it, ESR may see separate lines. In, Ga and Zn count as bonded to O within 2.65, 2.35 and 2.5 Å, and to H within 2.45, 2.2 and 2.25, and H to O within 1.3. Such a form is almost never the stable one, and many sites have none. Of about 2,100, 99% lay over the mean of the two neighbouring charges in HSE06, and a neutral H atom by 1.7 to 3.2 eV. In eight small radicals in r²SCAN, each element's largest principal values were on average within 3% of those of PySCF with all electrons. In another, whose spin lies in a p orbital of O, r²SCAN's isotropic part there was 50% too large, and HSE06's 4%. At a Zn with spin in its d shell, the core's term that is left out can exceed the isotropic coupling. In six defects' cells in r²SCAN, four k-points moved the largest isotropic coupling by at most 3%, though in three the gap closed, so a larger cell, which wasn't tried, might not hold the electron so. LAK's and HSE06's values are at r²SCAN's structure, and would differ at their own. No second code has repeated a film. Against the largest principal values at ten nuclei, of interstitial Zn in ZnSe, H in CaF₂, muonium in MgO and the radicals ZnH, GaO and InO, HSE06's median miss was 5%, with eight within 30%, which passes our bars of 15% and three quarters. r²SCAN's was 5%, and LAK's 6%. But the only Ga and In among them, in GaO and InO, were 46 and 68% too small in HSE06, 30 and 44% in r²SCAN, and 10 and 12% in LAK. We found no measured coupling of a vacancy, or in a film."], "members": [{"member": "cell 1, site 110", "note": "Its form is shallow in r²SCAN, and may ionise in a larger cell.", "r²SCAN": 448.7, "LAK": 462.8, "HSE06": 524.7}, {"member": "cell 1, site 128", "note": "Its form is shallow in r²SCAN, and may ionise in a larger cell. Its form lies over another that a wider search found at its site.", "r²SCAN": 65.7, "LAK": 62.6, "HSE06": 67.9}, {"member": "cell 1, site 167", "note": "Its form lies over another that a wider search found at its site."}, {"note": "Its form is shallow in r²SCAN, and may ionise in a larger cell.", "r²SCAN": 701.5, "LAK": 720.1, "HSE06": 741.8}, {"member": "cell 2, site 101", "note": "Its form is shallow in r²SCAN, and may ionise in a larger cell.", "r²SCAN": 337.0, "LAK": 350.4, "HSE06": 370.8}, {"member": "cell 2, site 117", "note": "Its form is shallow in r²SCAN, and may ionise in a larger cell. Its form is a separate and much higher structure."}, {"member": "cell 2, site 87"}, {"member": "cell 3, site 140", "r²SCAN": 104.2, "LAK": 108.0, "HSE06": 106.8}, {"member": "cell 3, site 144", "note": "Its form lies over another that a wider search found at its site.", "r²SCAN": 432.7, "LAK": 430.6, "HSE06": 454.8}, {"member": "cell 3, site 156", "note": "Its form lies over another that a wider search found at its site."}, {"member": "cell 4, site 124", "note": "Its form is shallow in r²SCAN, and may ionise in a larger cell.", "r²SCAN": 533.3, "LAK": 558.5, "HSE06": 579.1}, {"member": "cell 4, site 93"}, {"member": "cell 4, site 95", "note": "Its form is shallow in r²SCAN, and may ionise in a larger cell.", "r²SCAN": 320.6, "LAK": 319.9, "HSE06": 379.9}, {"member": "cell 5, site 109", "note": "Its form is shallow in r²SCAN, and may ionise in a larger cell.", "r²SCAN": 159.1, "LAK": 155.2, "HSE06": 172.3}, {"member": "cell 5, site 151", "note": "Its form is shallow in r²SCAN, and may ionise in a larger cell.", "r²SCAN": 160.1, "LAK": 173.4, "HSE06": 168.3}, {"member": "cell 5, site 98", "note": "Its form is a separate and much higher structure.", "r²SCAN": 424.3, "LAK": 442.2, "HSE06": 440.4}, {"member": "cell 6, site 159"}, {"member": "cell 6, site 162", "note": "Its form lies over another that a wider search found at its site. Its form relaxes to another structure in HSE06.", "r²SCAN": 49.7, "LAK": 47.9, "HSE06": 50.1}, {"member": "cell 6, site 94", "note": "Its form is shallow in r²SCAN, and may ionise in a larger cell.", "r²SCAN": 460.5, "LAK": 469.4, "HSE06": 521.6}, {"member": "cell 7, site 102", "note": "Its form lies over another that a wider search found at its site."}, {"member": "cell 7, site 142"}, {"member": "cell 7, site 77", "note": "Its form lies over another that a wider search found at its site."}, {"member": "cell 8, site 117", "note": "Its form lies over another that a wider search found at its site."}, {"note": "Its form is shallow in r²SCAN, and may ionise in a larger cell.", "r²SCAN": 672.6, "LAK": 703.5, "HSE06": 737.2}, {"member": "cell 8, site 75", "note": "Its form lies over another that a wider search found at its site.", "r²SCAN": 121.8, "LAK": 115.4, "HSE06": 125.7}, {"member": "cell 8, site 75, from a later search"}, {"member": "cell 8, site 78", "note": "Its form is shallow in r²SCAN, and may ionise in a larger cell.", "r²SCAN": 54.8, "LAK": 54.8, "HSE06": 56.7}]}, {"quantity": "¹H's isotropic coupling at an H that isn't a hydroxyl's at charge 0 (with one electron trapped on metals), in MHz", "methods_and_checks": ["Plane-wave PAW DFT in VASP 6.6.1, with the potentials In_d, Ga_d_GW, Zn, O and H, at 450 eV, in a periodic amorphous cell of about 72 metal atoms, made self-consistent at the one k-point (¼, ¼, ¼). Each run begins with a rough one in PBEsol, which in a charged cell gives a BRMIX warning, as it starts from neutral atoms. Every run is a single point at a structure that r²SCAN relaxed in our DFT code, in a cell that a learned potential had quenched. A defect's structure is a minimum from a search about one site. It needn't be the lowest there, nor its charge the stable one. The cell has one defect for about 100 O, and a uniform background cancels any charge. Its O are matched to the perfect film's by the least movement, which also names any vacant site, and a distance from the defect is from the nearest of that site and its H. r²SCAN and LAK are meta-GGAs, and HSE06 is a screened hybrid. A hyperfine coupling, as ESR or ENDOR sees it, is between the cell's one unpaired electron and a nucleus, with the atoms at rest, scalar relativity and no spin–orbit coupling. It has an isotropic (Fermi contact) part and a dipolar one, and its principal values include both. The core's polarisation is included for O, and left out for the metals. The nuclear g-factors are 5.586 for ¹H, −0.758 for ¹⁷O, 1.231 for ¹¹⁵In, 1.344 for ⁶⁹Ga and 0.350 for ⁶⁷Zn, from PySCF's table. An atom's spin is that within its own sphere, so the atoms' spins add up to less than one, and H's small sphere holds only about 37% of a neutral H atom's. The spread is the share of the atoms over which the spin lies, by the participation ratio of their spins' sizes. The pattern's standard deviation is that in field of all the ESR lines together, resolved splittings included, from the couplings of all the cell's In, Ga and H, taken as those isotopes, over all directions, at a g of 2 and in a much greater field. It isn't one line's width, and where one nucleus gives most of it, ESR may see separate lines. In, Ga and Zn count as bonded to O within 2.65, 2.35 and 2.5 Å, and to H within 2.45, 2.2 and 2.25, and H to O within 1.3. Such a form is almost never the stable one, and many sites have none. Of about 2,100, 99% lay over the mean of the two neighbouring charges in HSE06, and a neutral H atom by 1.7 to 3.2 eV. In eight small radicals in r²SCAN, each element's largest principal values were on average within 3% of those of PySCF with all electrons. In another, whose spin lies in a p orbital of O, r²SCAN's isotropic part there was 50% too large, and HSE06's 4%. At a Zn with spin in its d shell, the core's term that is left out can exceed the isotropic coupling. In six defects' cells in r²SCAN, four k-points moved the largest isotropic coupling by at most 3%, though in three the gap closed, so a larger cell, which wasn't tried, might not hold the electron so. LAK's and HSE06's values are at r²SCAN's structure, and would differ at their own. No second code has repeated a film. Against the largest principal values at ten nuclei, of interstitial Zn in ZnSe, H in CaF₂, muonium in MgO and the radicals ZnH, GaO and InO, HSE06's median miss was 5%, with eight within 30%, which passes our bars of 15% and three quarters. r²SCAN's was 5%, and LAK's 6%. But the only Ga and In among them, in GaO and InO, were 46 and 68% too small in HSE06, 30 and 44% in r²SCAN, and 10 and 12% in LAK. We found no measured coupling of a vacancy, or in a film."], "members": [{"note": "Its form is shallow in r²SCAN, and may ionise in a larger cell.", "r²SCAN": 9.0, "LAK": 9.0, "HSE06": 7.0}, {"note": "Its form is shallow in r²SCAN, and may ionise in a larger cell. Its form lies over another that a wider search found at its site.", "r²SCAN": 105.0, "LAK": 95.0, "HSE06": 90.0}, {"HSE06": 64.0}, {"note": "Its form lies over another that a wider search found at its site.", "r²SCAN": 64.0, "LAK": 67.0, "HSE06": 55.0}, {"note": "Its form is shallow in r²SCAN, and may ionise in a larger cell.", "LAK": 44.0, "HSE06": 34.0}, {"note": "Its form is shallow in r²SCAN, and may ionise in a larger cell.", "r²SCAN": 12.0, "HSE06": 9.0}, {"note": "Its form is shallow in r²SCAN, and may ionise in a larger cell. Its form is a separate and much higher structure."}, {"LAK": 8.0, "HSE06": 7.0}, {"r²SCAN": 80.0, "HSE06": 70.0}, {"note": "Its form lies over another that a wider search found at its site.", "r²SCAN": 149.0, "LAK": 147.0, "HSE06": 138.0}, {"LAK": 14.0, "HSE06": 13.0}, {"note": "Its form lies over another that a wider search found at its site.", "r²SCAN": 6.0, "LAK": 7.0, "HSE06": 5.0}, {"note": "Its form is shallow in r²SCAN, and may ionise in a larger cell.", "r²SCAN": 15.0, "LAK": 14.0, "HSE06": 11.0}, {"r²SCAN": 51.0, "LAK": 45.0, "HSE06": 45.0}, {"note": "Its form is shallow in r²SCAN, and may ionise in a larger cell.", "r²SCAN": 27.0, "LAK": 28.0}, {"note": "Its form is shallow in r²SCAN, and may ionise in a larger cell.", "r²SCAN": 11.0, "HSE06": 8.0}, {"note": "Its form is shallow in r²SCAN, and may ionise in a larger cell.", "r²SCAN": 67.0, "LAK": 63.0, "HSE06": 59.0}, {"note": "Its form is a separate and much higher structure.", "LAK": 38.0, "HSE06": 32.0}, {"r²SCAN": 41.0, "LAK": 43.0, "HSE06": 33.0}, {"note": "Its form lies over another that a wider search found at its site. Its form relaxes to another structure in HSE06.", "r²SCAN": 48.0, "LAK": 44.0, "HSE06": 41.0}, {"note": "Its form is shallow in r²SCAN, and may ionise in a larger cell.", "LAK": 9.0, "HSE06": 8.0}, {"note": "Its form lies over another that a wider search found at its site.", "r²SCAN": 127.0, "LAK": 114.0, "HSE06": 113.0}, {"r²SCAN": 17.0, "LAK": 18.0, "HSE06": 13.0}, {"note": "Its form lies over another that a wider search found at its site.", "r²SCAN": 352.0, "LAK": 334.0, "HSE06": 335.0}, {"note": "Its form lies over another that a wider search found at its site.", "r²SCAN": 5.0, "LAK": 4.0, "HSE06": 4.0}, {"note": "Its form is shallow in r²SCAN, and may ionise in a larger cell.", "r²SCAN": 105.0, "LAK": 103.0, "HSE06": 99.0}, {"note": "Its form lies over another that a wider search found at its site.", "r²SCAN": 100.0, "HSE06": 92.0}, {"r²SCAN": 28.0, "LAK": 30.0}, {"note": "Its form is shallow in r²SCAN, and may ionise in a larger cell.", "r²SCAN": 104.0, "HSE06": 92.0}]}, {"quantity": "¹¹⁵In's isotropic coupling at the metal with the most spin at charge 0 (with one electron trapped on metals), in MHz", "methods_and_checks": ["Plane-wave PAW DFT in VASP 6.6.1, with the potentials In_d, Ga_d_GW, Zn, O and H, at 450 eV, in a periodic amorphous cell of about 72 metal atoms, made self-consistent at the one k-point (¼, ¼, ¼). Each run begins with a rough one in PBEsol, which in a charged cell gives a BRMIX warning, as it starts from neutral atoms. Every run is a single point at a structure that r²SCAN relaxed in our DFT code, in a cell that a learned potential had quenched. A defect's structure is a minimum from a search about one site. It needn't be the lowest there, nor its charge the stable one. The cell has one defect for about 100 O, and a uniform background cancels any charge. Its O are matched to the perfect film's by the least movement, which also names any vacant site, and a distance from the defect is from the nearest of that site and its H. r²SCAN and LAK are meta-GGAs, and HSE06 is a screened hybrid. A hyperfine coupling, as ESR or ENDOR sees it, is between the cell's one unpaired electron and a nucleus, with the atoms at rest, scalar relativity and no spin–orbit coupling. It has an isotropic (Fermi contact) part and a dipolar one, and its principal values include both. The core's polarisation is included for O, and left out for the metals. The nuclear g-factors are 5.586 for ¹H, −0.758 for ¹⁷O, 1.231 for ¹¹⁵In, 1.344 for ⁶⁹Ga and 0.350 for ⁶⁷Zn, from PySCF's table. An atom's spin is that within its own sphere, so the atoms' spins add up to less than one, and H's small sphere holds only about 37% of a neutral H atom's. The spread is the share of the atoms over which the spin lies, by the participation ratio of their spins' sizes. The pattern's standard deviation is that in field of all the ESR lines together, resolved splittings included, from the couplings of all the cell's In, Ga and H, taken as those isotopes, over all directions, at a g of 2 and in a much greater field. It isn't one line's width, and where one nucleus gives most of it, ESR may see separate lines. In, Ga and Zn count as bonded to O within 2.65, 2.35 and 2.5 Å, and to H within 2.45, 2.2 and 2.25, and H to O within 1.3. Such a form is almost never the stable one, and many sites have none. Of about 2,100, 99% lay over the mean of the two neighbouring charges in HSE06, and a neutral H atom by 1.7 to 3.2 eV. In eight small radicals in r²SCAN, each element's largest principal values were on average within 3% of those of PySCF with all electrons. In another, whose spin lies in a p orbital of O, r²SCAN's isotropic part there was 50% too large, and HSE06's 4%. At a Zn with spin in its d shell, the core's term that is left out can exceed the isotropic coupling. In six defects' cells in r²SCAN, four k-points moved the largest isotropic coupling by at most 3%, though in three the gap closed, so a larger cell, which wasn't tried, might not hold the electron so. LAK's and HSE06's values are at r²SCAN's structure, and would differ at their own. No second code has repeated a film. Against the largest principal values at ten nuclei, of interstitial Zn in ZnSe, H in CaF₂, muonium in MgO and the radicals ZnH, GaO and InO, HSE06's median miss was 5%, with eight within 30%, which passes our bars of 15% and three quarters. r²SCAN's was 5%, and LAK's 6%. But the only Ga and In among them, in GaO and InO, were 46 and 68% too small in HSE06, 30 and 44% in r²SCAN, and 10 and 12% in LAK. We found no measured coupling of a vacancy, or in a film."], "members": [{"member": "cell 1, site 110, In 14 (4 O)", "note": "Its form is shallow in r²SCAN, and may ionise in a larger cell.", "r²SCAN": 4341.0, "LAK": 4489.0, "HSE06": 5091.0}, {"note": "Its form lies over another that a wider search found at its site.", "r²SCAN": 6652.0, "LAK": 6788.0, "HSE06": 6957.0}, {"note": "Its form is shallow in r²SCAN, and may ionise in a larger cell.", "r²SCAN": 6834.0, "LAK": 7016.0, "HSE06": 7227.0}, {"member": "cell 2, site 101, In 13 (4 O)", "note": "Its form is shallow in r²SCAN, and may ionise in a larger cell.", "r²SCAN": 3222.0, "LAK": 3376.0, "HSE06": 3565.0}, {"member": "cell 2, site 87, In 3 (4 O)"}, {"note": "Its form lies over another that a wider search found at its site.", "r²SCAN": 4103.0, "LAK": 4101.0, "HSE06": 4320.0}, {"r²SCAN": 5323.0, "LAK": 5376.0, "HSE06": 5609.0}, {"note": "Its form lies over another that a wider search found at its site.", "r²SCAN": 6471.0, "LAK": 6561.0, "HSE06": 6835.0}, {"member": "cell 4, site 124, In 0 (3 O)", "note": "Its form is shallow in r²SCAN, and may ionise in a larger cell.", "r²SCAN": 5192.0, "LAK": 5440.0, "HSE06": 5640.0}, {"member": "cell 4, site 95, In 10 (4 O)", "note": "Its form is shallow in r²SCAN, and may ionise in a larger cell.", "r²SCAN": 2943.0, "LAK": 2990.0, "HSE06": 3530.0}, {"member": "cell 5, site 98, In 0 (3 O)", "note": "Its form is a separate and much higher structure.", "r²SCAN": 4131.0, "LAK": 4306.0, "HSE06": 4288.0}, {"r²SCAN": 6609.0, "LAK": 7038.0, "HSE06": 7090.0}, {"member": "cell 6, site 94, In 6 (4 O)", "note": "Its form is shallow in r²SCAN, and may ionise in a larger cell.", "r²SCAN": 4462.0, "LAK": 4556.0, "HSE06": 5066.0}, {"r²SCAN": 5693.0, "LAK": 5910.0, "HSE06": 5869.0}, {"note": "Its form is shallow in r²SCAN, and may ionise in a larger cell.", "r²SCAN": 6545.0, "LAK": 6850.0, "HSE06": 7178.0}, {"member": "cell 8, site 75, from a later search, In 2 (3 O)", "r²SCAN": 7109.0, "LAK": 7396.0, "HSE06": 7353.0}]}, {"quantity": "⁶⁹Ga's isotropic coupling at the metal with the most spin at charge 0 (with one electron trapped on metals), in MHz", "methods_and_checks": ["Plane-wave PAW DFT in VASP 6.6.1, with the potentials In_d, Ga_d_GW, Zn, O and H, at 450 eV, in a periodic amorphous cell of about 72 metal atoms, made self-consistent at the one k-point (¼, ¼, ¼). Each run begins with a rough one in PBEsol, which in a charged cell gives a BRMIX warning, as it starts from neutral atoms. Every run is a single point at a structure that r²SCAN relaxed in our DFT code, in a cell that a learned potential had quenched. A defect's structure is a minimum from a search about one site. It needn't be the lowest there, nor its charge the stable one. The cell has one defect for about 100 O, and a uniform background cancels any charge. Its O are matched to the perfect film's by the least movement, which also names any vacant site, and a distance from the defect is from the nearest of that site and its H. r²SCAN and LAK are meta-GGAs, and HSE06 is a screened hybrid. A hyperfine coupling, as ESR or ENDOR sees it, is between the cell's one unpaired electron and a nucleus, with the atoms at rest, scalar relativity and no spin–orbit coupling. It has an isotropic (Fermi contact) part and a dipolar one, and its principal values include both. The core's polarisation is included for O, and left out for the metals. The nuclear g-factors are 5.586 for ¹H, −0.758 for ¹⁷O, 1.231 for ¹¹⁵In, 1.344 for ⁶⁹Ga and 0.350 for ⁶⁷Zn, from PySCF's table. An atom's spin is that within its own sphere, so the atoms' spins add up to less than one, and H's small sphere holds only about 37% of a neutral H atom's. The spread is the share of the atoms over which the spin lies, by the participation ratio of their spins' sizes. The pattern's standard deviation is that in field of all the ESR lines together, resolved splittings included, from the couplings of all the cell's In, Ga and H, taken as those isotopes, over all directions, at a g of 2 and in a much greater field. It isn't one line's width, and where one nucleus gives most of it, ESR may see separate lines. In, Ga and Zn count as bonded to O within 2.65, 2.35 and 2.5 Å, and to H within 2.45, 2.2 and 2.25, and H to O within 1.3. Such a form is almost never the stable one, and many sites have none. Of about 2,100, 99% lay over the mean of the two neighbouring charges in HSE06, and a neutral H atom by 1.7 to 3.2 eV. In eight small radicals in r²SCAN, each element's largest principal values were on average within 3% of those of PySCF with all electrons. In another, whose spin lies in a p orbital of O, r²SCAN's isotropic part there was 50% too large, and HSE06's 4%. At a Zn with spin in its d shell, the core's term that is left out can exceed the isotropic coupling. In six defects' cells in r²SCAN, four k-points moved the largest isotropic coupling by at most 3%, though in three the gap closed, so a larger cell, which wasn't tried, might not hold the electron so. LAK's and HSE06's values are at r²SCAN's structure, and would differ at their own. No second code has repeated a film. Against the largest principal values at ten nuclei, of interstitial Zn in ZnSe, H in CaF₂, muonium in MgO and the radicals ZnH, GaO and InO, HSE06's median miss was 5%, with eight within 30%, which passes our bars of 15% and three quarters. r²SCAN's was 5%, and LAK's 6%. But the only Ga and In among them, in GaO and InO, were 46 and 68% too small in HSE06, 30 and 44% in r²SCAN, and 10 and 12% in LAK. We found no measured coupling of a vacancy, or in a film."], "members": [{"note": "Its form is shallow in r²SCAN, and may ionise in a larger cell. Its form lies over another that a wider search found at its site.", "r²SCAN": 1128.0, "LAK": 1129.0, "HSE06": 1183.0}, {"r²SCAN": 1025.0, "LAK": 1019.0, "HSE06": 1067.0}, {"note": "Its form is shallow in r²SCAN, and may ionise in a larger cell. Its form is a separate and much higher structure."}, {"member": "cell 3, site 140, Ga 34 (3 O)", "r²SCAN": 2602.0, "LAK": 2699.0, "HSE06": 2669.0}, {"member": "cell 4, site 93, Ga 26 (2 O and 1 H)", "r²SCAN": 3346.0, "LAK": 3460.0, "HSE06": 3485.0}, {"member": "cell 5, site 109, Ga 33 (3 O)", "note": "Its form is shallow in r²SCAN, and may ionise in a larger cell.", "r²SCAN": 980.0, "LAK": 1010.0, "HSE06": 995.0}, {"member": "cell 5, site 151, Ga 42 (3 O)", "note": "Its form is shallow in r²SCAN, and may ionise in a larger cell.", "r²SCAN": 3969.0, "LAK": 4316.0, "HSE06": 4183.0}, {"member": "cell 6, site 162, Ga 31 (3 O)", "note": "Its form lies over another that a wider search found at its site. Its form relaxes to another structure in HSE06.", "r²SCAN": 832.0, "LAK": 851.0, "HSE06": 911.0}, {"note": "Its form lies over another that a wider search found at its site.", "LAK": 1652.0, "HSE06": 1651.0}, {"member": "cell 7, site 77, Ga 36 (3 O)", "note": "Its form lies over another that a wider search found at its site.", "r²SCAN": 1392.0, "LAK": 1458.0, "HSE06": 1392.0}, {"member": "cell 8, site 75, Ga 25 (2 O and 1 H)", "note": "Its form lies over another that a wider search found at its site.", "r²SCAN": 1910.0, "LAK": 1991.0, "HSE06": 1933.0}, {"member": "cell 8, site 78, Ga 43 (3 O)", "note": "Its form is shallow in r²SCAN, and may ionise in a larger cell.", "r²SCAN": 1338.0, "LAK": 1352.0, "HSE06": 1404.0}]}]}